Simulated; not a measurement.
{"formula": "Y3Mg2RhIr2Sn", "space_group": "Amm2", "property": "optical response and colour of a metal", "method": {"name": "r²SCAN", "program": "dft", "known_error": "In our tests on 21 metals, its reflectance near 633 nm missed the measured one by 4 percentage points in the median, but by 19 to 28 in copper, TiN and AuAl₂, and in an earlier test by 38 in VN."}, "notes": ["The spectrum is that of independent particles, without local fields or spin–orbit coupling. The free electrons' damping isn't calculated, but taken as 0.1 eV. The transitions between bands are smeared by 0.1 eV, and their lifetimes, which would smooth peaks and dips, are left out.", "A reflectance is a flat surface's at normal incidence, and the colour is that of its mirror reflection in daylight. They and ε are means over polarisations. The film is free-standing and has that mean ε, and the sunlight is AM1.5G. The sphere is far smaller than the wavelength, and a value for a range is a mean over photon energy. The dip is the lowest clear local minimum from 390 to 750 nm, and its place is only rough.", "The lowest plasmon is taken as the first energy at which ε₁ rises through zero with an ε₂ under 2, or under 5 if that zero is sharp. The strongest peak of energy loss can lie far higher. Over 8 eV ε₁ often grazes zero, so the plasmon can be many eV wide, and another zero could have counted. Its energy hasn't been tested against measurement."], "structure": {"cell": {"a": 4.01, "b": 12.654, "c": 7.368}, "sites": [["Y", "2a", 0, 0, 0], ["Y", "4d", 0, 0.2042, 0.3754], ["Mg", "4e", 0.5, 0.1231, 0.7088], ["Rh", "2a", 0, 0, 0.5767], ["Ir", "4e", 0.5, 0.1664, 0.0827], ["Sn", "2b", 0.5, 0, 0.3364]], "relaxed_in": "r²SCAN", "starting_structure": "a calculated one from the Open Quantum Materials Database"}, "values": {"unscreened_plasma_energy_of_free_electrons_eV": 3.01, "least_unscreened_plasma_energy_over_polarisations_eV": 2.16, "polarisation_of_plasmon_and_onset": "along a", "lowest_plasmon_eV": 14.43, "interband_onset_eV": null, "reflectance_percent": {"450 nm": 55, "550 nm": 50, "633 nm": 52, "650 nm": 53}, "permittivity_at_633_nm": {"ε1": -0.62, "ε2": 17}, "dip_in_reflectance": {"wavelength_nm": 560, "reflectance_percent": 50}, "interband_ε2": {"0.5 eV": 78, "0.75 eV": 44, "1 eV": 35, "1.25 eV": 25, "1.5 eV": 26, "2 eV": 17, "3 eV": 14, "5 eV": 7.0}, "plasmonic_quality_−ε1/ε2_at_633_nm": 0.04, "colour_CIELAB": {"L*": 77, "a*": 2, "b*": -5, "C*": 5}, "sunlight_absorbed_by_an_opaque_piece_percent": 42, "daylight_through_a_10_nm_film_percent": 25, "width_of_hyperbolic_range_eV": 0.0, "absorption_of_a_small_sphere_in_water_um2_per_um3": {"400 to 700 nm": 15, "700 to 1350 nm": 5.4}, "mean_interband_ε2_from_800_to_2500_nm": 38}, "ground_state": {"method": "r²SCAN", "program": "dft", "energy_above_hull_meV_per_atom": 37, "magnetic_order": "none"}, "notes_on_the_results": {"notes": ["The free electrons' plasma energy is 3.01 eV (3.9 along a, 2.2 along b and 2.7 along c). The plasmon is given for light polarised along a, where the crystal conducts best. That polarisation's ε₁ first rises through zero at 1.23 eV, but with an ε₂ of 16 that is too damped to count as a plasmon. The lowest zero that is sharp, or has little loss, is the plasmon at 14.43 eV.", "For light polarised along a, the ε₂ of the transitions between bands is already over 1 at 0.3 eV, the lowest energy that is looked at, so no onset is given. A clear window, in which it stays under 1 just above the plasmon, is looked for only where the plasmon lies under 5 eV.", "At 633 nm, by axis, ε is 0.64 + 19i along a, −0.18 + 15i along b and −2.3 + 17i along c. Depending on the polarisation, it reflects 53% along a, 49% along b and 53% along c, a contrast of 4 points.", "The absorption of a small sphere of it in water has no strong, clear peak between 0.5 and 5 eV, but rises to 74 μm² per μm³ by 5 eV. The sphere's plasmon needs ε₁ near −3.5 and a small ε₂.", "From 1.22 eV to 1.75 eV, ε₁ is negative for one polarisation and positive for another, and that is the widest of several such stretches. But to count as hyperbolic it has to be larger in size than ε₂ in both, and no such range is 0.05 eV wide. Within that stretch it comes nearest at 1.54 eV, where ε is 5.7 + 27i along a, −5.9 + 29i along b and −2.3 + 25i along c."]}, "run_times": {"this_property": ["r²SCAN single point with independent-particle optics (9 atoms, 324 k-points, 145 bands, k·p interpolation between the k-points): 2.4 min on 4 vCPUs (AMD EPYC)."]}}